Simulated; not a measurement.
{"formula": "ScPdZn2", "space_group": "Fm-3m", "property": "optical response and colour of a metal", "method": {"name": "r²SCAN", "program": "dft", "known_error": "In our tests on 21 metals, its reflectance near 633 nm missed the measured one by 4 percentage points in the median, but by 19 to 28 in copper, TiN and AuAl₂, and in an earlier test by 38 in VN."}, "notes": ["The spectrum is that of independent particles, without local fields or spin–orbit coupling. The free electrons' damping isn't calculated, but taken as 0.1 eV. The transitions between bands are smeared by 0.1 eV, and their lifetimes, which would smooth peaks and dips, are left out.", "A reflectance is a flat surface's at normal incidence, and the colour is that of its mirror reflection in daylight. They and ε are means over polarisations. The film is free-standing and has that mean ε, and the sunlight is AM1.5G. The sphere is far smaller than the wavelength, and a value for a range is a mean over photon energy.", "The lowest plasmon is taken as the first energy at which ε₁ rises through zero with an ε₂ under 2, or under 5 if that zero is sharp. The strongest peak of energy loss can lie far higher. Over 8 eV ε₁ often grazes zero, so the plasmon can be many eV wide, and another zero could have counted. Its energy hasn't been tested against measurement."], "values": {"unscreened_plasma_energy_of_free_electrons_eV": 5.3, "lowest_plasmon_eV": 12.76, "interband_onset_eV": null, "reflectance_percent": {"450 nm": 36, "550 nm": 50, "633 nm": 63, "650 nm": 62}, "permittivity_at_633_nm": {"ε1": -8.5, "ε2": 15}, "interband_ε2": {"0.5 eV": 15, "0.75 eV": 17, "1 eV": 20, "1.25 eV": 18, "1.5 eV": 21, "2 eV": 13, "3 eV": 7.2, "5 eV": 9.9}, "plasmonic_quality_−ε1/ε2_at_633_nm": 0.56, "colour_CIELAB": {"L*": 77, "a*": 6, "b*": 17, "C*": 18}, "sunlight_absorbed_by_an_opaque_piece_percent": 43, "daylight_through_a_10_nm_film_percent": 41, "absorption_of_a_small_sphere_in_water_um2_per_um3": {"400 to 700 nm": 25, "700 to 1350 nm": 6.7}, "mean_interband_ε2_from_800_to_2500_nm": 18}, "structure": {"cell": {"a": 6.276}, "sites": [["Sc", "4a", 0, 0, 0], ["Pd", "4b", 0.5, 0.5, 0.5], ["Zn", "8c", 0.25, 0.25, 0.25]], "relaxed_in": "r²SCAN", "starting_structure": "a calculated one from the Materials Project"}, "ground_state": {"method": "r²SCAN", "program": "dft", "energy_above_hull_meV_per_atom": 32, "magnetic_order": "none"}, "notes_on_the_results": {"notes": ["The mean ε₁ first rises through zero at 2.58 eV, but with an ε₂ of 7.7 that is too damped to count as a plasmon. The lowest zero that is sharp, or has little loss, is the plasmon at 12.76 eV.", "Up to 8 eV, the mean ε₂ of the transitions between bands has local peaks of 22 at 1.6 eV, 12 at 4.0 eV and 12 at 4.8 eV. It is already over 1 at 0.3 eV, the lowest energy that is looked at, so no onset is given. A clear window, in which it stays under 1 just above the plasmon, is looked for only where the plasmon lies under 5 eV.", "Between 0.5 and 5 eV, a small sphere of it in water absorbs with its most prominent peak at 3.04 eV, where its cross-section for each volume is 35 μm² per μm³ and ε is 0.65 + 6.8i. By 5 eV that cross-section has risen further, to 47. The sphere's plasmon needs ε₁ near −3.5 and a small ε₂."]}, "run_times": {"this_property": ["r²SCAN single point with independent-particle optics (4 atoms, 1,024 k-points, 57 bands, k·p interpolation between the k-points): 23 s on 4 vCPUs (AMD EPYC)."]}}